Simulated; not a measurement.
{"formula": "Ca3Al2N4", "space_group": "Pnna", "property": "refractive index and optical absorption", "method": {"name": "r²SCAN by independent particles, moved to HSE06's gap, without excitons, local fields, phonons or spin–orbit coupling", "program": "dft", "known_error": "In our tests on 54 crystals with direct gaps over 1.2 eV, it missed the refractive index measured below the gap by 3% on average, while Abbe numbers were about a quarter too high, and absorption near the edge was often only half the measured."}, "notes": ["The onsets share the error of HSE06's gap. In our tests on 150 semiconductors to which it gave 1 to 4 eV, HSE06 missed the measured gap by 0.3 eV on average, and was up to about 1 eV too narrow in ionic ones.", "The remaining notes are on the crystal's structure and ground state.", "The gap in r²SCAN is typically 20 to 30% too narrow, by our tests."], "structure": {"cell": {"a": 5.637, "b": 9.724, "c": 9.019}, "sites": [["Ca", "4c", 0.25, 0, 0.0969], ["Ca", "8e", 0.1173, 0.1548, 0.4148], ["Al", "4c", 0.25, 0, 0.7703], ["Al", "4d", 0.6661, 0.25, 0.25], ["N", "8e", 0.0086, 0.0963, 0.6663], ["N", "8e", 0.1194, 0.6466, 0.6231]], "relaxed_in": "r²SCAN", "starting_structure": "a calculated one from the Open Quantum Materials Database"}, "values": {"refractive_index_at_long_wavelengths": 2.17, "electronic_permittivity": 4.72, "refractive_index_at_589_nm": 2.25, "refractive_index_at_589_nm_by_polarisation": {"along a": 2.27, "along b": 2.25, "along c": 2.23}, "birefringence_at_long_wavelengths": 0.031, "birefringence_at_589_nm": 0.039, "abbe_number": 20, "onset_of_direct_absorption_at_1_per_μm_eV": 4.03, "onset_above_band_gap_eV": 0.4, "onset_of_direct_absorption_at_10_per_μm_eV": 4.43, "direct_absorption_at_589_nm_per_μm": 0, "efficiency_of_an_ideal_solar_cell_0.5_μm_thick_by_direct_absorption_percent": 0.0}, "ground_state": {"method": "r²SCAN", "program": "dft", "energy_above_hull_meV_per_atom": 9, "magnetic_order": "none"}, "notes_on_the_results": {"notes": ["Every transition is moved up by 0.60 eV, which makes the least direct gap 3.64 eV, as in HSE06. That is also its band gap, to within 0.02 eV.", "The transition across r²SCAN's least direct gap, at Γ, is weak: its Kane energy 2|p|²/m is 0.10 eV, as a mean over polarisations (0.00 along a, 0.31 along b and 0.00 along c). The first transition at that point whose mean Kane energy is 1 eV or more lies 0.39 eV higher.", "Direct absorption that is under 1 per μm, but can still matter in a thick piece, begins at the least direct gap of 3.64 eV.", "Some polarisation reaches 1 per μm at 4.00 eV, and at 4.17 eV all of them do, a spread of 0.16 eV. By axis, it is first reached at 4.05 eV along a, 4.17 eV along b and 4.00 eV along c.", "Up to 11 eV, the mean ε₂, smoothed by 0.1 eV, has a peak of 7.3 at 6.0 eV.", "The remaining notes are on the crystal's structure and ground state.", "The crystal lies 9 meV per atom above another structure of this formula, a measured one (COD 4321678) in space group P2_12_12_1."]}, "run_times": {"this_property": ["HSE06 single point with band energies (36 atoms, 12 k-points, bands at 5 k-points): 32 s on 16 vCPUs (AMD EPYC).", "r²SCAN single point with independent-particle optics (36 atoms, 45 k-points, 279 bands, k·p interpolation between the k-points): 2.8 min on 4 vCPUs (AMD EPYC).", "r²SCAN single point with independent-particle optics (36 atoms, 45 k-points, 1 k-point for the optics, 116 empty bands): 16 s on 16 vCPUs (AMD EPYC).", "Together these used 24 vCPU-minutes."]}}